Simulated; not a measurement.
{"formula": "CsYCrCl6", "space_group": "C2", "property": "electric field gradients and quadrupole couplings", "method": {"name": "r²SCAN+U+rVV10 (U = 1 eV on Cr)", "program": "dft", "known_error": "In our tests on 74 crystals, none a known magnet or with a U, 83 quadrupole couplings lay typically 10% from the measured ones, but small ones can be far off, and in four salts with nearly degenerate d orbitals Fe's Mössbauer splittings were mostly 1.6 to 3 times too large."}, "notes": ["The gradients are for atoms at rest. Vzz is the tensor's principal value of largest size. A coupling is the size of eQVzz/h, for the isotope's tabulated quadrupole moment Q (Stone, IAEA, INDC(NDS)-0833, 2021). A site's number counts its element's sites in the structure's order.", "The gradients are those of the magnetic state, whose order, uneven filling of the orbitals or slight distortion can give a site a gradient or an asymmetry that the structure's symmetry forbids. Where it makes a site's atoms differ, the largest is given. An NQR line leaves out the hyperfine field of that order, which would split it.", "The remaining notes are on the crystal's structure and ground state.", "In our tests on five chlorides and bromides, the gap in r²SCAN with a U was up to 1.5 eV too narrow.", "r²SCAN+U+rVV10 can choose the wrong magnetic order, or give one to a crystal that really has none."], "caution": "Some of these results are doubtful; see the notes after them.", "values": {"sites": {"Cs": {"Vzz_1e21_V_per_m2": -5.71, "asymmetry": 0.05, "isotope": "133Cs", "quadrupole_coupling_size_MHz": 0.474, "highest_NQR_line_MHz": 0.102}, "Y": {"Vzz_1e21_V_per_m2": -3.23, "asymmetry": 0.44}, "Cr": {"Vzz_1e21_V_per_m2": -6.77, "asymmetry": 0.0, "isotope": "53Cr", "quadrupole_coupling_size_MHz": 24.6, "highest_NQR_line_MHz": 12.3}, "Cl1": {"Vzz_1e21_V_per_m2": 5.93, "asymmetry": 0.9, "Vzz_axis": "towards a neighbouring Cr", "isotope": "35Cl", "quadrupole_coupling_size_MHz": 11.7, "highest_NQR_line_MHz": 6.6}, "Cl2": {"Vzz_1e21_V_per_m2": -6.65, "asymmetry": 0.83, "Vzz_axis": "at 89° to its shortest bond (to Cr)", "isotope": "35Cl", "quadrupole_coupling_size_MHz": 13.1, "highest_NQR_line_MHz": 7.28}, "Cl3": {"Vzz_1e21_V_per_m2": -2.86, "asymmetry": 0.37, "Vzz_axis": "at 90° to its shortest bond (to Y)", "isotope": "35Cl", "quadrupole_coupling_size_MHz": 5.65, "highest_NQR_line_MHz": 2.89}}}, "structure": {"cell": {"a": 6.878, "b": 11.189, "c": 7.734, "beta": 93.43}, "sites": [["Cs", "2a", 0, 0, 0], ["Y", "2b", 0, 0.343, 0.5], ["Cr", "2b", 0, 0.6852, 0.5], ["Cl", "4c", 0.1318, 0.5306, 0.6873], ["Cl", "4c", 0.1774, 0.8342, 0.6734], ["Cl", "4c", 0.1885, 0.205, 0.7191]], "relaxed_in": "r²SCAN+U+rVV10 (U = 1 eV on Cr)", "starting_structure": "a calculated one from the Alexandria database"}, "ground_state": {"method": "r²SCAN+U+rVV10", "program": "dft", "energy_above_hull_meV_per_atom": 50, "magnetic_order": "ferromagnetic", "kind_of_order_is_decided_in_this_method": false}, "notes_on_the_results": {"notes": ["By Löwdin's projections, Cl1's p orbital along the axis of Vzz holds 1.77 electrons, and the two across it 1.86 each on average; Cl2's p orbital along the axis of Vzz holds 1.91 electrons, and the two across it 1.79 each on average; Cl3's p orbital along the axis of Vzz holds 1.88 electrons, and the two across it 1.82 each on average. These counts move charge from anions to cations, so they compare only between sites with like neighbours, and to about 0.03 electron. In our tests an imbalance of under 0.2 electron followed the gradient poorly.", "Where the asymmetry is near 1, Vzz's sign and axis say little.", "The remaining notes are on the crystal's structure and ground state.", "The magnetic order is undecided, since the lowest states are too close to rank with confidence.", "The electrons with a U may settle in several states, and this is the lowest that a search found in this cell."]}, "run_times": {"this_property": ["r²SCAN+U+rVV10 single point with electric field gradients (9 atoms, 144 k-points, spin-polarised): 40 s on 16 vCPUs (Intel Xeon).", "r²SCAN+U+rVV10 single point (9 atoms, 144 k-points, spin-polarised): 16 s on 16 vCPUs (AMD EPYC).", "Together these used 15 vCPU-minutes."]}}